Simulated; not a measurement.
{"formula": "CrPd4Pt", "space_group": "Pmmm", "property": "plasma frequency and Fermi velocity", "method": {"name": "r²SCAN", "program": "The DFT code and BoltzTraP2 26.3.1", "known_error": "In our tests on 28 metals, its plasma frequencies missed the measured ones by 13% in the median and were mostly too high, most of all in the magnets Fe and FeSn, at 1.7 and 2.6 times the measured."}, "notes": ["The sums over the Fermi surface are at 300 K, without spin–orbit coupling. The plasma frequency is Drude's, unscreened. All electrons are taken to have one mean free path λ, which isn't calculated. Correlations that make electrons heavier are left out.", "These are the figures of the magnetic order that is given, and can change much with that order.", "The remaining notes are on the crystal's structure and ground state.", "r²SCAN puts the magnetic metals Cr, Fe and Co too low in energy beside many of their compounds, so one that has been made can seem unstable, most of all where that element is among its competing phases.", "r²SCAN can give a metal moments that are too large, or that the real one lacks, and can choose the wrong order."], "caution": "Some of these results are doubtful; see the notes after them.", "values": {"plasma_frequency_eV": 3.79, "rms_fermi_velocity_1e5_m_per_s": 2.34, "resistivity_times_mean_free_path_1e-16_ohm_m2": 9.63, "lowest_plasma_frequency_eV": 3.21, "highest_plasma_frequency_eV": 4.5, "resistivity_times_mean_free_path_along_best_axis_1e-16_ohm_m2": 8.28, "resistivity_times_mean_free_path_along_worst_axis_1e-16_ohm_m2": 11.5}, "structure": {"cell": {"a": 2.768, "b": 3.876, "c": 8.277}, "sites": [["Cr", "1a", 0, 0, 0], ["Pd", "2q", 0, 0, 0.3301], ["Pd", "2t", 0.5, 0.5, 0.1618], ["Pt", "1h", 0.5, 0.5, 0.5]], "relaxed_in": "r²SCAN", "starting_structure": "a calculated one from the Alexandria database"}, "ground_state": {"method": "r²SCAN", "program": "dft", "energy_above_hull_meV_per_atom": 58, "magnetic_order": "antiferromagnetic"}, "notes_on_the_results": {"notes": ["The plasma frequency is 4.50 eV along a, 3.54 along b and 3.21 along c, with a root mean square of 3.79. On their own k-mesh, these sums have 1.49 states per eV and atom at the Fermi level.", "The resistivity times λ is 8.28 × 10⁻¹⁶ Ω m² along a, 9.67 along b and 11.5 along c, with a harmonic mean of 9.63.", "A check of the slopes at some points suggests that the interpolation makes the plasma frequency about 6% too low."]}, "run_times": {"this_property": ["r²SCAN single point with band energies, 51 runs (12 atoms, 486 k-points, spin-polarised): from 22 s (bands at 79 k-points) to 3.1 min (bands at 358 k-points) on 16 vCPUs, summing to 52 min.", "BoltzTraP2, band interpolation and Boltzmann transport, 4 runs (12 atoms): from 8 s (26 bands, 79 irreducible k-points) to 22 s (28 bands, 1,331 irreducible k-points) on 4 vCPUs (Intel Xeon), summing to 55 s.", "BoltzTraP2, band interpolation and Boltzmann transport, 2 runs (12 atoms, 28 bands): 1.8 min (3,553 irreducible k-points) and 9.0 min (10,008 irreducible k-points) on 32 vCPUs (AMD EPYC).", "Together these used 20 vCPU-hours."]}}